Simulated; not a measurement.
{"formula": "ZrFe6P4", "space_group": "P-6m2", "property": "relaxed structure and formation energy", "method": {"name": "r²SCAN", "program": "dft", "known_error": "On magnetic metals in our tests, it missed measured formation enthalpies by 0.08 eV per atom and volumes by 2% on average. Its competing phases and elements may have used any of our builds. Put on one zero, their energies agreed within 0.13 meV per atom in nine of ten, but about one magnetic run in fifty ended in another state."}, "notes": ["A learned potential took the relaxation's first steps, and DFT finished it. No distortion of lower symmetry was looked for, except any that an order of spins or orbitals brings, so the crystal may be unstable against one.", "The hull is built from a list of measured and predicted phases of these elements, in the same method. Most of those were relaxed by a learned potential and then loosely by DFT, which in a few left the potential's cell as it was.", "In our tests the cohesive energies of 22 transition metals missed by 0.4 eV per atom on average, and a compound carries its elements' errors in proportion.", "The states at the Fermi level are averaged over about 0.1 eV.", "A label such as Fe1 counts that element's sites, in the structure's order.", "The formation energy is relative to ω-Zr (lower in r²SCAN than its usual form), ferromagnetic bcc Fe and black P (measured enthalpies usually start from red P or else from white P, which lies higher).", "Our list of phases has no other structure of this formula, so none was compared.", "r²SCAN puts the magnetic metals Cr, Fe and Co too low in energy beside many of their compounds, so one that has been made can seem unstable, most of all where that element is among its competing phases. In our tests, the formation energies of CoSb, Co₂P, Zr₂Co, HfCo₂, FeGe, FeSi and Cr₃Si lay about 0.1 to 0.2 eV per atom above measured ones, but those of Pt's alloys with Cr or Fe (CrPt₃, FePt, FePt₃ and Fe₃Pt) lay about as far below.", "r²SCAN can give a metal moments that are too large, or that the real one lacks, and can choose the wrong order."], "caution": "Some of these results are doubtful; see the notes after them.", "values": {"formation_energy_eV_per_atom": -0.532, "energy_above_hull_meV_per_atom": 45, "cohesive_energy_eV_per_atom": 4.82, "band_gap_eV": 0.0, "states_at_fermi_level_per_eV_per_atom": 0.17, "unenhanced_sommerfeld_coefficient_mJ_per_K2_per_mol_of_atoms": 0.4, "density_g_per_cm3": 6.97, "volume_Å3_per_atom": 11.92, "magnetic_order": "antiferromagnetic", "kind_of_order_is_decided_in_this_method": true, "net_moment_μB_per_formula_unit": 0.0, "dimensions_of_bonding": 3, "is_polar": false, "nearest_neighbours_Å": {"Fe–P": 2.19, "Zr–P": 2.72}, "neighbours": {"Zr": "6 P at 2.72 Å, 12 Fe (6 at 2.90 and 6 at 3.30 Å) and 2 Zr at 3.55 Å [ZrP₆ trigonal prism]", "Fe1": "5 P (1 at 2.35 and 4 at 2.38 Å), 6 Fe (2 at 2.47 and 4 at 2.71 Å) and 2 Zr at 3.30 Å", "Fe2": "4 P (2 at 2.19 and 2 at 2.31 Å), 6 Fe (2 at 2.56 and 4 at 2.71 Å) and 2 Zr at 2.90 Å [FeP₄ tetrahedron, angles 100 to 112°]", "P1": "9 Fe (6 at 2.31 and 3 at 2.35 Å)", "P2": "6 Fe (2 at 2.19 and 4 at 2.38 Å) and 2 Zr at 2.72 Å"}, "lowest_mixture_of_other_formulas": [{"formula": "ZrFe5P3", "space_group": "P2_1/m", "share_of_atoms": 0.818, "formation_energy_eV_per_atom": -0.606, "structure_is_from": "our own calculations"}, {"formula": "FeP", "space_group": "Pnma", "share_of_atoms": 0.182, "formation_energy_eV_per_atom": -0.45, "structure_is_from": "the Materials Project"}], "energy_above_that_mixture_meV_per_atom": 45}, "structure": {"cell": {"a": 6.533, "c": 3.547}, "sites": [["Zr", "1a", 0, 0, 0], ["Fe", "3j", 0.5407, 0.4593, 0], ["Fe", "3k", 0.2025, 0.7975, 0.5], ["P", "1c", "1/3", "2/3", 0], ["P", "3k", 0.8171, 0.1829, 0.5]], "relaxed_in": "r²SCAN", "before_relaxation": {"source": "a guess, made by putting other elements into another crystal's structure, and relaxing or resizing it with learned potentials", "space_group": "P-6m2", "cell": {"a": 6.527, "c": 3.507}, "sites": [["Zr", "1a", 0, 0, 0], ["Fe", "3j", 0.5425, 0.4575, 0], ["Fe", "3k", 0.2021, 0.7979, 0.5], ["P", "1c", "1/3", "2/3", 0], ["P", "3k", 0.8174, 0.1826, 0.5]]}}, "notes_on_the_results": {"notes": ["Through its 6 P, Zr shares faces with 2 Zr, edges with 12 Fe, and corners with 12 Fe. Through its 5 P, Fe1 shares edges with 2 Zr and 8 Fe, and corners with 4 Zr and 12 Fe (Fe–P–Fe 120 to 131°). Through its 4 P, Fe2 shares edges with 2 Zr and 6 Fe, and corners with 14 Fe (Fe–P–Fe 100 to 143°).", "The relaxed crystal is itself among the listed phases, one built by analogy with a form of LiFe₆P₄.", "In its magnetic order, a distortion shifts atoms by up to 0.03 Å, which is averaged out in the structure that is given.", "It has no gap, as the valence and conduction bands overlap, by at least 0.21 eV."]}, "run_times": {"relaxation_and_ground_state": ["The learned potential PET-OMat, first guess at the structure, which DFT may not use (11 atoms): 10 s on 4 vCPUs (AMD EPYC).", "r²SCAN single point (11 atoms, 112 k-points, spin-polarised): 3.1 min on 4 vCPUs (AMD EPYC).", "r²SCAN relaxation, 8 runs: from 13 s (11 atoms, 396 k-points, 7 steps) to 67 s (11 atoms, 396 k-points, spin-polarised, 14 steps) on 16 vCPUs (AMD EPYC), summing to 4.5 min.", "r²SCAN single point, 13 runs (11 atoms, light settings): from 11 s (360 k-points) to 69 s (360 k-points, spin-polarised) on 4 vCPUs (AMD EPYC), summing to 7.1 min.", "r²SCAN single point, 15 runs (spin-polarised): from 13 s (22 atoms, 180 k-points, light settings) to 76 s (22 atoms, 8×8×8 k-mesh) on 16 vCPUs (AMD EPYC), summing to 8.5 min.", "r²SCAN single point with band energies, 2 runs (22 atoms, 448 k-points, spin-polarised): 43 s (bands at 16 k-points) and 70 s (bands at 126 k-points) on 16 vCPUs (AMD EPYC).", "Together these used 4.7 vCPU-hours."]}}